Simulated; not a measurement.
{"formula": "Ru2Sb2O7", "space_group": "Fd-3m", "property": "spin–orbit splittings at the band edges", "method": {"name": "r²SCAN with spin–orbit coupling", "program": "dft", "known_error": "In our tests on 11 semiconductors with no atom heavier than tellurium, r²SCAN's split-off energies were typically 5% under the measured ones (in Carrier and Wei, arXiv:cond-mat/0403409), while its gaps are usually too narrow, and its spin splittings have had only one test against measurement (Sakano et al., arXiv:1205.3005)."}, "notes": ["The bands, and so the gap, were made self-consistent with spin–orbit coupling, with no atom moved.", "The crystal has an inversion, which with time reversal keeps every level twofold, so no band's spins are split.", "Coordinates of k are in the reciprocal axes of the conventional cell."], "caution": "The crystal's structure or ground state is in some doubt; see the notes after the results.", "values": {"r²SCAN_gap_without_the_coupling_eV": 0.4, "r²SCAN_gap_with_the_coupling_eV": 0.35, "valence_top_at": "near k = (0.75, 0, 0)", "conduction_bottom_at": "Γ", "valence_spin_splitting_meV": 0, "valence_spin_splitting_coefficient_α_eV_Å": 0, "conduction_spin_splitting_meV": 0, "conduction_spin_splitting_coefficient_α_eV_Å": 0}, "structure": {"origin_choice": 2, "cell": {"a": 10.075}, "sites": [["Ru", "16c", 0, 0, 0], ["Sb", "16d", 0.5, 0.5, 0.5], ["O", "8b", 0.375, 0.375, 0.375], ["O", "48f", 0.3368, 0.125, 0.125]], "relaxed_in": "r²SCAN", "starting_structure": "a guess, made by putting other elements into another crystal's structure, and relaxing or resizing it with learned potentials"}, "ground_state": {"method": "r²SCAN", "program": "dft", "energy_above_hull_meV_per_atom": 147, "magnetic_order": "none"}, "notes_on_the_results": {"notes": ["Without the coupling, neither edge is a threefold level that lies clear of the other bands, so no split-off energy is given.", "The remaining notes are on the crystal's structure and ground state.", "In r²SCAN, a gap as narrow as this crystal's is often half the real one, or less."]}, "run_times": {"this_property": ["r²SCAN+SOC single point with band energies (22 atoms, 4×4×4 k-mesh, with a search for the band edges over many further k-points): 10 s on 16 vCPUs (AMD EPYC)."]}}